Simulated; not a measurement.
{"formula": "NH4BPO4F", "space_group": "P2_13", "property": "relaxed structure and formation energy", "method": {"name": "r²SCAN", "program": "dft", "known_error": "On oxides and halides in our tests, it missed measured formation enthalpies by 0.07 eV per atom and volumes by 1% on average. Its competing phases and elements may have used one too. Put on one zero, their energies agreed within 0.13 meV per atom in nine of ten, but about one magnetic run in fifty ended in another state."}, "notes": ["The hull is built from a list of measured and predicted phases of these elements, in the same method. Most of those were relaxed by a learned potential and then loosely by DFT, which in a few left the potential's cell as it was.", "The formation energy leaves out zero-point energy, which matters with so much hydrogen, and in our tests those of compounds rich in N–H bonds lay 0.06 to 0.19 eV per atom below their measured enthalpies.", "A label such as H1 counts that element's sites, in the structure's order.", "Our list of phases has no other structure of this formula, so none was compared.", "The gap in r²SCAN is typically 20 to 30% too narrow, by our tests."], "caution": "Some of these results are doubtful; see the notes after them.", "values": {"formation_energy_eV_per_atom": -1.732, "energy_above_hull_meV_per_atom": 0, "cohesive_energy_eV_per_atom": 4.73, "band_gap_eV": 6.62, "gap_is_direct": false, "least_direct_gap_eV": 6.66, "density_g_per_cm3": 2.15, "volume_Å3_per_atom": 9.21, "magnetic_order": "none", "dimensions_of_bonding": 3, "is_polar": false, "nearest_neighbours_Å": {"N–H": 1.02, "B–F": 1.4, "B–O": 1.46, "P–O": 1.5}, "neighbours": {"N": "4 H (1 at 1.02 and 3 at 1.03 Å)", "H1": "1 N at 1.02 Å, facing 3 O at 2.34 Å (N–H···O 145°)", "H2": "1 N at 1.03 Å, facing 1 O at 2.07 Å (N–H···O 164°)", "B": "1 F at 1.40 Å and 3 O at 1.46 Å", "P": "4 O (1 at 1.50 and 3 at 1.55 Å)", "O1": "1 P at 1.50 Å", "O2": "1 B at 1.46 Å and 1 P at 1.55 Å (B–O–P 128°)", "F": "1 B at 1.40 Å"}, "lowest_mixture_of_other_formulas": [{"formula": "(NH4)4P2O7", "space_group": "C2/c", "share_of_atoms": 0.435, "formation_energy_eV_per_atom": -1.06, "structure_is_from": "the Materials Project"}, {"formula": "BPO4", "space_group": "I-4", "share_of_atoms": 0.32, "formation_energy_eV_per_atom": -2.48, "structure_is_from": "the Materials Project"}, {"formula": "NH4BF4", "space_group": "Pnma", "share_of_atoms": 0.2, "formation_energy_eV_per_atom": -1.883, "structure_is_from": "the Materials Project"}, {"formula": "(NH4)2B6O9F2", "space_group": "P2_1/c", "share_of_atoms": 0.045, "formation_energy_eV_per_atom": -1.865}], "energy_above_that_mixture_meV_per_atom": -17}, "measured": ["Measured at an unlisted temperature: a = 7.591 Å (Li et al., Chemical Communications, 2004; COD 7102657). The relaxed volume is 1.1% larger. In the measured cell, the relaxed fractional coordinates put every atom but H within 0.05 Å of its measured place, and every H within 0.19 Å. A measured place of H is often rough, above all where it was found with X-rays, which hardly see H and put it too near the atom that it is bonded to.", "Measured: density 2.168 g/cm³ (cubic, X-ray density).", "Measured: volume 9.11 Å³/atom (293 K, diffraction)."], "structure": {"cell": {"a": 7.619}, "sites": [["N", "4a", 0.1187, 0.1187, 0.1187], ["H", "4a", 0.1959, 0.1959, 0.1959], ["H", "12b", -0.0104, 0.151, 0.1424], ["B", "4a", 0.3828, 0.3828, 0.3828], ["P", "4a", 0.8524, 0.8524, 0.8524], ["O", "4a", 0.7391, 0.7391, 0.7391], ["O", "12b", 0.0475, 0.7949, 0.8643], ["F", "4a", 0.4888, 0.4888, 0.4888]], "relaxed_in": "r²SCAN", "before_relaxation": {"source": "a measured one from the Crystallography Open Database", "space_group": "P2_13", "cell": {"a": 7.591}, "sites": [["N", "4a", 0.12, 0.12, 0.12], ["H", "4a", 0.2078, 0.2078, 0.2078], ["H", "12b", 0.0024, 0.1711, 0.1459], ["B", "4a", 0.3835, 0.3835, 0.3835], ["P", "4a", 0.8501, 0.8501, 0.8501], ["O", "4a", 0.7374, 0.7374, 0.7374], ["O", "12b", 0.0448, 0.7933, 0.8595], ["F", "4a", 0.489, 0.489, 0.489]]}}, "notes_on_the_results": {"notes": ["DFT reaches this structure both by itself and after a learned potential has taken the relaxation's first steps. No distortion of lower symmetry was looked for, except any that an order of spins or orbitals brings, so the crystal may be unstable against one.", "In a separate calculation of its elastic constants at 0 K, a strain lowered the structure's energy, so it came out mechanically unstable. These values are for it undistorted.", "The formation energy is relative to N₂ molecules, H₂ molecules, α-rhombohedral B, black P (measured enthalpies usually start from red P or else from white P, which lies higher), O₂ molecules and F₂ molecules.", "The relaxed crystal is itself among the listed phases, one from the Materials Project, and the Materials Project or the COD lists a sample in its space group.", "No moments survive from a start with parallel spins.", "The band gap is indirect, from X to Γ. The least direct gap lies at Γ."]}, "run_times": {"relaxation_and_ground_state": ["The learned potential PET-MAD, first guess at the structure, which DFT may not use (48 atoms): 21 s on 4 vCPUs (AMD EPYC).", "r²SCAN single point, 2 runs (48 atoms, 3×3×3 k-mesh, spin-polarised): 27 s each on 4 vCPUs (AMD EPYC).", "r²SCAN relaxation, 4 runs (48 atoms): from 9 s (3×3×3 k-mesh, 5 steps) to 15 s (3×3×3 k-mesh, 8 steps) on 16 vCPUs (AMD EPYC), summing to 49 s.", "r²SCAN single point with band energies, 2 runs (48 atoms, 3×3×3 k-mesh, bands at 16 k-points): 15 s each on 16 vCPUs (AMD EPYC).", "Together these used 26 vCPU-minutes."]}}